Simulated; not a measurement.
{"formula": "Hf4IrPt3", "space_group": "Pmm2", "property": "relaxed structure and formation energy", "method": {"name": "r²SCAN", "program": "dft", "known_error": "On alloys and other crystals with few anions or none in our tests, it missed measured formation enthalpies by 0.05 eV per atom and volumes by 1.5% on average. Its competing phases and elements may have used any of our builds. Put on one zero, their energies agreed within 0.13 meV per atom in nine of ten, but about one magnetic run in fifty ended in another state."}, "notes": ["A learned potential took the relaxation's first steps, and DFT finished it. No distortion of lower symmetry was looked for, except any that an order of spins or orbitals brings, so the crystal may be unstable against one.", "The values with spin–orbit coupling rest on a further run, with no atom moved. All the others leave it out.", "The hull is built from a list of measured and predicted phases of these elements, in the same method. Most of those were relaxed by a learned potential and then loosely by DFT, which in a few left the potential's cell as it was.", "In our tests the cohesive energies of 22 transition metals missed by 0.4 eV per atom on average, and a compound carries its elements' errors in proportion.", "The states at the Fermi level are averaged over about 0.1 eV.", "A label such as Hf1 counts that element's sites, in the structure's order.", "The formation energy is relative to hcp Hf, fcc Ir and fcc Pt.", "Our list of phases has no other structure of this formula, so none was compared."], "structure": {"cell": {"a": 3.353, "b": 4.294, "c": 10.271}, "sites": [["Hf", "1a", 0, 0, 0], ["Hf", "1b", 0, 0.5, 0.2901], ["Hf", "1c", 0.5, 0, 0.5091], ["Hf", "1d", 0.5, 0.5, 0.7892], ["Ir", "1a", 0, 0, 0.7408], ["Pt", "1b", 0, 0.5, 0.5542], ["Pt", "1c", 0.5, 0, 0.241], ["Pt", "1d", 0.5, 0.5, 0.0573]], "relaxed_in": "r²SCAN", "before_relaxation": {"source": "a guess, made by putting other elements into another crystal's structure, and relaxing or resizing it with learned potentials", "space_group": "Pmm2", "cell": {"a": 3.315, "b": 4.333, "c": 10.268}, "sites": [["Hf", "1a", 0, 0, 0], ["Hf", "1b", 0, 0.5, 0.2898], ["Hf", "1c", 0.5, 0, 0.5094], ["Hf", "1d", 0.5, 0.5, 0.7895], ["Ir", "1a", 0, 0, 0.7403], ["Pt", "1b", 0, 0.5, 0.5559], ["Pt", "1c", 0.5, 0, 0.2405], ["Pt", "1d", 0.5, 0.5, 0.0586]]}}, "values": {"formation_energy_eV_per_atom": -1.17, "energy_above_hull_meV_per_atom": 9, "cohesive_energy_eV_per_atom": 7.37, "band_gap_eV": 0.0, "states_at_fermi_level_per_eV_per_atom": 0.59, "unenhanced_sommerfeld_coefficient_mJ_per_K2_per_mol_of_atoms": 1.39, "density_g_per_cm3": 16.75, "volume_Å3_per_atom": 18.48, "magnetic_order": "none", "formation_energy_with_spin_orbit_eV_per_atom": -1.166, "band_gap_with_spin_orbit_eV": 0.0, "states_at_fermi_level_with_spin_orbit_per_eV_per_atom": 0.58, "dimensions_of_bonding": 3, "is_polar": true, "nearest_neighbours_Å": {"Hf–Ir": 2.66, "Hf–Pt": 2.71}, "neighbours": {"Hf1": "1 Ir at 2.66 Å, 6 Pt (4 at 2.79 and 2 at 2.99 Å) and 6 Hf (2 at 3.35 and 4 at 3.48 Å)", "Hf2": "7 Pt (1 at 2.71, 4 at 2.77 and 2 at 2.92 Å) and 6 Hf (2 at 3.35 and 4 at 3.53 Å)", "Hf3": "5 Pt (1 at 2.75 and 4 at 2.76 Å), 2 Ir at 2.91 Å and 8 Hf (2 at 3.35, 4 at 3.53 and 2 at 3.59 Å)", "Hf4": "3 Pt (1 at 2.75 and 2 at 2.94 Å), 4 Ir at 2.77 Å and 8 Hf (2 at 3.35, 4 at 3.48 and 2 at 3.59 Å)", "Ir": "7 Hf (1 at 2.66, 4 at 2.77 and 2 at 2.91 Å) and 2 Pt at 2.88 Å", "Pt1": "7 Hf (1 at 2.71, 4 at 2.76 and 2 at 2.94 Å) and 2 Ir at 2.88 Å", "Pt2 and Pt3": "7 Hf at 2.75 to 2.99 Å and 2 Pt at 2.86 Å"}, "shortest_distances_of_other_pairs_Å": {"Ir–Ir": 3.35}, "lowest_mixture_of_other_formulas": [{"formula": "HfPt", "space_group": "Cmcm", "share_of_atoms": 0.75, "formation_energy_eV_per_atom": -1.221, "structure_is_from": "the Materials Project"}, {"formula": "HfIr", "space_group": "Cmcm", "share_of_atoms": 0.25, "formation_energy_eV_per_atom": -1.053, "structure_is_by_analogy": true}], "energy_above_that_mixture_meV_per_atom": 9}, "notes_on_the_results": {"notes": ["The relaxed crystal is itself among the listed phases, one built by analogy with a form of Hf₄Ni₃Ir.", "No lower state came from starting with parallel spins."]}, "run_times": {"relaxation_and_ground_state": ["The learned potential PET-MAD, first guess at the structure, which DFT may not use (8 atoms): 16 s on 4 vCPUs (AMD EPYC).", "r²SCAN single point, 5 runs (8 atoms): from 20 s (216 k-points, light settings) to 40 s (216 k-points, spin-polarised, light settings) on 4 vCPUs (AMD EPYC), summing to 2.5 min.", "r²SCAN relaxation, 2 runs (8 atoms): 17 s (252 k-points, 6 steps) and 36 s (594 k-points, 5 steps) on 16 vCPUs (AMD EPYC).", "r²SCAN single point with band energies (8 atoms, 294 k-points, bands at 282 k-points): 22 s on 16 vCPUs (AMD EPYC).", "r²SCAN single point with density of states (8 atoms, 120 k-points, 960-point k-mesh for the density of states): 42 s on 4 vCPUs (AMD EPYC).", "r²SCAN+SOC single point with density of states (8 atoms, 120 k-points, 960-point k-mesh for the density of states): 51 s on 16 vCPUs (AMD EPYC).", "Together these used 48 vCPU-minutes."]}}